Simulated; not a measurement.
{"formula": "La3CF5", "space_group": "C2/c", "property": "band gap under pressure", "method": {"name": "r²SCAN, from cells of slightly less and more volume with the shape and atoms relaxed, at 0 K", "program": "dft", "known_error": "In our tests of r²SCAN on nine mostly stiff crystals without moments, the gap's dE/d ln V was on average 1.0 eV from the measured one and its dE/dP 7 meV per GPa, though a soft crystal's error per GPa can be many times that."}, "notes": ["The remaining notes are on the crystal's structure and ground state.", "The gap of a halide in r²SCAN is typically 25 to 35% too narrow, by our tests."], "caution": "Some of these results are doubtful; see the notes after them.", "values": {"gap_slope_with_pressure_meV_per_GPa": 1.8, "gap_slope_with_log_volume_eV": -0.15, "least_direct_gap_slope_with_log_volume_eV": -0.15, "hydrostatic_bulk_modulus_GPa": 86.2}, "structure": {"cell": {"a": 11.84, "b": 8.364, "c": 13.842, "beta": 115.41}, "sites": [["La", "8f", 0.0735, 0.1123, 0.4269], ["La", "8f", 0.0742, 0.3593, 0.9186], ["La", "8f", 0.2325, 0.1246, 0.7334], ["C", "8f", 0.0411, 0.1339, 0.5867], ["F", "8f", 0.0455, 0.3908, 0.0902], ["F", "8f", 0.1299, 0.3847, 0.7617], ["F", "8f", 0.1348, 0.1366, 0.2553], ["F", "8f", 0.2045, 0.3795, 0.4203], ["F", "8f", 0.2205, 0.1326, 0.915]], "relaxed_in": "r²SCAN", "starting_structure": "a guess, made by putting other elements into another crystal's structure, and relaxing or resizing it with learned potentials"}, "ground_state": {"method": "r²SCAN", "program": "dft", "energy_above_hull_meV_per_atom": 0, "band_gap_eV": 2.45, "magnetic_order": "none"}, "notes_on_the_results": {"notes": ["With 2% less and more volume (steps of 0.02 in ln V), and the shape and atoms relaxed, the pressure changes by +1.82 and −1.63 GPa, which is a bulk modulus of 86.2 GPa. Each 1% of volume changes a by 0.35%, b by 0.33% and c by 0.33%, and the angles too.", "The r²SCAN gap changes by +1 meV when squeezed and by −6 meV when stretched, so dE/d ln V is −0.15 eV and dE/dP is 1.8 meV per GPa. The two sides differ, so that slope is rough.", "The gap stays direct, so the least direct gap has nearly the same slope.", "A slope of under 1 eV in the volume is within the method's error, so even its sign is unsure."]}, "run_times": {"this_property": ["r²SCAN relaxation in a fixed cell, 7 runs (36 atoms, 75 k-points): from 23 s (3 steps) to 88 s (4 steps) on 16 vCPUs, summing to 6.0 min.", "r²SCAN single point with band energies, 3 runs (36 atoms, 24 k-points, bands at 34 k-points): 17 to 34 s each on 16 vCPUs, summing to 74 s.", "Together these used 1.9 vCPU-hours."]}}